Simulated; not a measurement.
{"formula": "Mo2CrFe3", "space_group": "R-3m", "property": "Bader charges", "method": {"name": "r²SCAN, with Bader's analysis of the density", "program": "our DFT code", "known_error": "In our tests on over 100 crystals, our DFT code's and VASP's mean charges of an element differed by 0.01 e in the median, and by about 0.3 e at most, in perchlorates, where our DFT code's match a calculation with all the electrons."}, "notes": ["A Bader charge is not an oxidation state: in a salt it's usually smaller, and in an alloy it also counts how the atoms share the space.", "Our own script averages the atoms' charges, and gives any maximum of the density on a bond between two like atoms of a non-metal or metalloid to those atoms.", "Electrons between the atoms, as in an electride, count as an atom's unless the density has a maximum there.", "The remaining notes are on the crystal's structure and ground state.", "r²SCAN puts the magnetic metals Cr, Fe and Co too low in energy beside many of their compounds, so one that has been made can seem unstable, most of all where that element is among its competing phases.", "r²SCAN can give a metal moments that are too large, or that the real one lacks, and can choose the wrong order."], "caution": "The crystal's structure or ground state is in some doubt; see the notes after the results.", "structure": {"cell": {"a": 4.766, "c": 11.776}, "sites": [["Mo", "6c", 0, 0, 0.3741], ["Cr", "3a", 0, 0, 0], ["Fe", "9d", 0.5, 0, 0.5]], "relaxed_in": "r²SCAN", "starting_structure": "a calculated one from the Alexandria database"}, "values": {"mean_charges_e": {"Mo": 0.25, "Cr": 0.28, "Fe": -0.26}, "mean_basin_volumes_Å3": {"Mo": 15.6, "Cr": 10.8, "Fe": 11.7}}, "ground_state": {"method": "r²SCAN", "program": "our DFT code", "energy_above_hull_meV_per_atom": 199, "magnetic_order": "antiferromagnetic", "kind_of_order_is_decided_in_this_method": false}, "notes_on_the_results": {"notes": ["The remaining notes are on the crystal's structure and ground state.", "The magnetic order is undecided, since the lowest states are too close to rank with confidence.", "In its magnetic order, a distortion shifts atoms by up to 0.08 Å, which is averaged out in the structure that is given."]}, "run_times": {"this_property": ["Our DFT code, r²SCAN single point with Bader charges (12 atoms, 784 k-points, spin-polarised): 46 s on 16 vCPUs (AMD EPYC)."]}}